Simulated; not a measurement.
{"formula": "Ni2MnSn", "space_group": "Fm-3m", "property": "relaxed structure and ground state", "method": {"name": "r²SCANh", "program": "dft", "in_general": "The crystal is relaxed with density functional theory in a plane-wave PAW code, using r²SCANh, a hybrid of r²SCAN with a tenth of exact exchange, with spin. DFT starts from a learned potential's guess (PET-MAD or PET-OMat) where that lies near the starting structure, and from the starting structure too where the guess goes far. A few collinear magnetic orders are tried wherever a moment survives, and the relaxation keeps the starting symmetry unless such an order lowers it. All this is at 0 K, for perfectly ordered crystals, without zero-point energy, spin–orbit coupling, a Hubbard U or long-range dispersion forces. Here r²SCAN relaxes each crystal first and searches its magnetic orders. r²SCANh then relaxes it again on a coarser k-mesh, and its energy is corrected to the usual mesh by the change that r²SCAN shows between the two. That leaves an error of about 2 meV per atom in an insulator, and up to 20 in a metal. Where both functionals give a crystal no moments and a gap of over 0.15 eV, and r²SCAN shows that the coarser mesh displaces its structure, that is corrected in the same way.", "caveats": ["Elemental Ni's magnetic order and energy are in doubt, since its d orbitals have several states. In our tests in HSE06, a ferromagnet of lower symmetry lay 0.05 eV per atom below the cubic one that was compared.", "In a magnetic alloy or element, r²SCANh has several states of the d orbitals, and one of lower symmetry may lie below this one. In our tests in HSE06 one did in four of eight such metals, by 0.04 to 0.21 eV per atom. Opposed spins can themselves lower the symmetry and reach such a state, so the difference between the two orders may be off by as much."]}, "notes": ["In a magnetic alloy or element, r²SCANh has several states of the d orbitals, and one of lower symmetry may lie below this one. In our tests in HSE06 one did in four of eight such metals, by 0.04 to 0.21 eV per atom. Opposed spins can themselves lower the symmetry and reach such a state, so the difference between the two orders may be off by as much.", "r²SCANh began from r²SCAN's result, and ran on a coarser k-mesh. Its energy is corrected to the usual mesh by the change that r²SCAN shows between the two, which in a metal leaves it uncertain by 5 to 20 meV per atom.", "Elemental Ni's magnetic order and energy are in doubt, since its d orbitals have several states. In our tests in HSE06, a ferromagnet of lower symmetry lay 0.05 eV per atom below the cubic one that was compared."], "values": {"volume_Å3_per_atom": 13.67, "density_g_per_cm3": 8.84, "formation_energy_eV_per_atom": -0.275, "band_gap_eV": 0.0, "magnetic_order": "ferromagnetic", "net_spin_moment_μB_per_formula_unit": 4.68, "largest_atomic_spin_moment_μB": 4.05}, "structure": {"cell": {"a": 6.025}, "sites": [["Ni", "8c", 0.25, 0.25, 0.25], ["Mn", "4a", 0, 0, 0], ["Sn", "4b", 0.5, 0.5, 0.5]], "relaxed_in": "r²SCANh", "starting_structure": "a measured one from the Crystallography Open Database", "before_relaxation": {"space_group": "Fm-3m", "cell": {"a": 6.06}, "sites": [["Ni", "8c", 0.25, 0.25, 0.25], ["Mn", "4a", 0, 0, 0], ["Sn", "4b", 0.5, 0.5, 0.5]]}}, "measured": ["Measured at an unlisted temperature: a = 6.060 Å (Physica Status Solidi, Sectio A: Applied Research 76, K117, 1983; COD 1537755). The relaxed volume is 1.7% smaller."], "notes_on_the_results": {"notes": ["Relaxed Ni₂MnSn: space group Fm-3m, 4 atoms in the primitive cell, 13.67 Å³ per atom, 8.84 g/cm³", "Neighbours: Ni has 4 Mn at 2.61 Å, 4 Sn at 2.61 Å and 6 Ni at 3.01 Å. Mn has 8 Ni at 2.61 Å and 6 Sn at 3.01 Å. Sn has 8 Ni at 2.61 Å and 6 Mn at 3.01 Å.", "Formation energy: −0.275 eV per atom, from ferromagnetic fcc Ni (space group Fm-3m), antiferromagnetic δ-Mn (space group Im-3m, not its usual form) and grey Sn (space group Fd-3m).", "Magnetism: ferromagnetic, with a net moment of 4.68 μB per formula unit (μ₀M = 0.997 T). The moments within atomic spheres, whose radii are about 0.4 of each atom's shortest bond and so grow with it, are Ni 0.32, Mn 4.05 μB. r²SCAN searched the magnetic orders from five collinear starts, and its best with opposed spins was then relaxed in r²SCANh too. In r²SCANh that lies 66 meV per Mn above parallel spins, give or take 80 on these k-meshes, which is too little to rank them. In r²SCAN itself, the best order with opposed spins lies 83 meV per Mn above parallel spins.", "r²SCAN had relaxed the crystal to 13.63 Å³ per atom.", "Band gap (r²SCANh): none, so it is a metal."]}, "run_times": {"this_calculation": ["r²SCAN single point, 11 runs (spin-polarised): from 3 s (4 atoms, 6×6×6 k-mesh) to 13 s (8 atoms, 864 k-points) on 4 vCPUs (AMD EPYC), summing to 78 s.", "r²SCAN single point (16 atoms, 432 k-points, spin-polarised): 13 s on 16 vCPUs (AMD EPYC).", "r²SCAN relaxation (4 atoms, 9×9×9 k-mesh, spin-polarised, 5 steps): 4 s on 4 vCPUs (AMD EPYC).", "r²SCAN relaxation, 3 runs (spin-polarised): from 7 s (8 atoms, 392 k-points, 5 steps) to 15 s (4 atoms, 16×16×16 k-mesh, 4 steps) on 16 vCPUs, summing to 31 s.", "r²SCANh single point, 4 runs (spin-polarised): from 56 s (4 atoms, 8×8×8 k-mesh) to 4.4 min (8 atoms, 256 k-points) on 16 vCPUs, summing to 11 min.", "r²SCANh relaxation, 2 runs (spin-polarised): 3.2 min (4 atoms, 8×8×8 k-mesh, 3 steps) and 14 min (8 atoms, 256 k-points, 6 steps) on 16 vCPUs (Intel Xeon).", "Together these used 7.7 vCPU-hours."]}}